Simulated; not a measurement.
{"formula": "Ag2CrO4", "space_group": "Pnma", "property": "relaxed structure and ground state", "method": {"name": "HSEsol", "program": "dft", "in_general": "The crystal is relaxed with density functional theory in a plane-wave PAW code, using HSEsol, a hybrid of PBEsol with a quarter of exact exchange at short range, with spin. DFT starts from a learned potential's guess (PET-MAD or PET-OMat) where that lies near the starting structure, and from the starting structure too where the guess goes far. A few collinear magnetic orders are tried wherever a moment survives, and the relaxation keeps the starting symmetry unless such an order lowers it. All this is at 0 K, for perfectly ordered crystals, without zero-point energy, spin–orbit coupling, a Hubbard U or long-range dispersion forces. Here r²SCAN relaxes each crystal first and searches its magnetic orders. HSEsol then relaxes it again on a coarser k-mesh, and its energy is corrected to the usual mesh by the change that r²SCAN shows between the two. In HSE06, where we tested it, that leaves an error of about 2 meV per atom in an insulator, and up to 20 in a metal. Where both functionals give a crystal no moments and a gap of over 0.15 eV, and r²SCAN shows that the coarser mesh displaces its structure, that is corrected in the same way.", "caveats": ["HSEsol keeps HSE06's screening length, which HSE06's authors chose partly by its agreement with 13 solids' measured band gaps, and this crystal may have been among them."]}, "structure": {"cell": {"a": 10.007, "b": 6.881, "c": 5.514}, "sites": [["Ag", "4a", 0, 0, 0], ["Ag", "4c", 0.1369, 0.25, 0.5077], ["Cr", "4c", 0.318, 0.25, 0.0248], ["O", "4c", 0.1562, 0.25, 0.0815], ["O", "4c", 0.3481, 0.25, 0.7365], ["O", "8d", 0.1152, 0.558, 0.6473]], "relaxed_in": "HSEsol", "starting_structure": "a measured one from the Crystallography Open Database", "before_relaxation": {"space_group": "Pnma", "cell": {"a": 10.063, "b": 7.029, "c": 5.54}, "sites": [["Ag", "4a", 0, 0, 0], ["Ag", "4c", 0.134, 0.25, 0.4967], ["Cr", "4c", 0.3161, 0.25, 0.0161], ["O", "4c", 0.1506, 0.25, 0.0677], ["O", "4c", 0.3502, 0.25, 0.7211], ["O", "8d", 0.1155, 0.5647, 0.6417]]}}, "values": {"volume_Å3_per_atom": 13.56, "density_g_per_cm3": 5.8, "formation_energy_eV_per_atom": -0.919, "band_gap_eV": 2.67, "least_direct_gap_eV": 2.75, "magnetic_order": "none"}, "measured": ["Measured at an unlisted temperature: a = 10.063 Å, b = 7.029 Å and c = 5.540 Å (Hackert and Jacobson, Journal of Solid State Chemistry, 1971; COD 1509782). The relaxed volume is 3.1% smaller. In the measured cell, the relaxed fractional coordinates put every atom within 0.10 Å of its measured place."], "notes_on_the_results": {"notes": ["Relaxed Ag₂CrO₄: space group Pnma, 28 atoms in the primitive cell, 13.56 Å³ per atom, 5.80 g/cm³", "Neighbours: Ag1 has 6 O (2 at 2.30, 2 at 2.37 and 2 at 2.64 Å) [AgO₆ octahedron, uneven bonds]. Ag2 has 6 O (4 at 2.26 to 2.46 and 2 at 2.97 Å) [2 more O at 3.17 to 3.22 Å]. Cr has 4 O (1 at 1.62, 2 at 1.63 and 1 at 1.65 Å) [CrO₄ tetrahedron]. O1 has 1 Cr at 1.65 Å and 3 Ag (1 at 2.36 and 2 at 2.37 Å). O2 has 1 Cr at 1.62 Å and 3 Ag (1 at 2.46 and 2 at 2.64 Å). O3 has 1 Cr at 1.63 Å and 3 Ag (1 at 2.26, 1 at 2.30 and 1 at 2.97 Å). The shortest Ag–Cr distance is 3.20 Å and Ag–Ag 3.44 Å.", "DFT ends in this structure both from the starting structure and from a learned potential's guess. Those two relaxations were in r²SCAN, from whose result HSEsol went on.", "Formation energy: −0.919 eV per atom, from fcc Ag (space group Fm-3m), antiferromagnetic bcc Cr (space group Im-3m) and O₂ molecules.", "Magnetism: no moments. No lower state with moments came from a search in r²SCAN, or from a start with high spins in HSEsol.", "r²SCAN had relaxed the crystal to 13.70 Å³ per atom.", "Band gap (HSEsol): 2.67 eV, indirect, from Γ to a point near k = (0, 0, 0.39). The least direct gap is 2.75 eV, at a point near k = (0, 0, 0.32). On this structure r²SCAN's gap is 1.68 eV, and its least direct gap is 1.75 eV. Here k is in the reciprocal axes of the conventional cell."]}, "run_times": {"this_calculation": ["The learned potential PET-OMat, first guess at the structure, which DFT may not use (28 atoms): 11 s on 4 vCPUs (AMD EPYC).", "r²SCAN single point, 3 runs (28 atoms): from 13 s (18 k-points) to 32 s (24 k-points, spin-polarised) on 4 vCPUs, summing to 73 s.", "r²SCAN single point, 2 runs (28 atoms, 108 k-points): 8 to 10 s each on 16 vCPUs (AMD EPYC).", "r²SCAN relaxation, 2 runs (28 atoms): 8 s (18 k-points, 5 steps) and 14 s (24 k-points, 7 steps) on 16 vCPUs (AMD EPYC).", "HSEsol single point, 3 runs (28 atoms, 18 k-points): from 3.8 min to 4.8 min (both of those: spin-polarised) on 16 vCPUs, summing to 13 min.", "PBEsol+U single point (28 atoms, 8 k-points, spin-polarised): 18 s on 4 vCPUs (Intel Xeon).", "HSEsol relaxation (28 atoms, 18 k-points, 5 steps): 4.9 min on 16 vCPUs (AMD EPYC).", "r²SCAN single point with band energies, 2 runs (28 atoms, 24 k-points): 9 s (bands at 16 k-points) and 18 s (bands at 55 k-points) on 16 vCPUs (AMD EPYC).", "HSEsol single point with band energies (28 atoms, 24 k-points, bands at 3 k-points): 2.5 min on 16 vCPUs (AMD EPYC).", "Together these used 5.8 vCPU-hours."]}}